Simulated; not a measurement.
{"formula": "LaNiSn", "space_group": "Pnma", "property": "dilute substitutional solute", "of": {"solute": "Y"}, "method": {"name": "r²SCAN supercell, relaxed in a fixed cell and corrected for its strain", "program": "dft", "known_error": "In pure non-magnetic metals, plain r²SCAN missed 22 measured heats of solution by 0.13 eV on average and up to 0.5, 32 changes of volume by 0.6 Å³ and up to 3.8, with transition metals' the worst, and 18 bindings with a vacancy by 0.07 eV and up to 0.2, and all three heats at saturation were 0.3 to 0.7 eV too high; no compound was checked."}, "notes": ["One atom of Y took the place of one of La or Sn or Ni in a supercell of 48 atoms that repeats every 10.7 Å, and the atoms were relaxed in the fixed cell. Each of three unlike sites was calculated.", "The values leave out spin–orbit coupling."], "structure": {"cell": {"a": 7.856, "b": 4.747, "c": 7.216}, "sites": [["La", "4c", 0.0355, 0.25, 0.1859], ["Ni", "4c", 0.3293, 0.25, 0.9262], ["Sn", "4c", 0.1782, 0.25, 0.6045]], "relaxed_in": "r²SCAN", "starting_structure": "a calculated one from the Materials Project"}, "values": {"replaces": "La", "heat_of_solution_from_its_element_eV": -0.89, "chemical_potential_of_the_replaced_atom_for_that_heat_from_its_element_eV": -0.94, "heat_of_solution_at_saturation_eV": 0.39, "change_of_volume_Å3_per_solute_atom": -4.5}, "ground_state": {"method": "r²SCAN", "program": "dft", "energy_above_hull_meV_per_atom": 3, "magnetic_order": "none"}, "notes_on_the_results": {"notes": ["Its heat of solution on La is −0.89 eV, counted from hcp Y (space group P6_3/mmc, ferromagnetic in r²SCAN, unlike the real metal; the moments lower that metal by about 40 meV per Y atom), so dissolving it gives off heat. That is for the growth of the host that favours the solute most, with a chemical potential, counted from the element at 0 K, of −0.94 eV for La, in equilibrium with solid LaNi₅ from the Materials Project, solid La₄Sn₃ (structure by analogy) and solid La₄Ni₂Sn₅ (structure by analogy). The heat would be 0.61 eV on Sn and 1.32 eV on Ni, in the growth that favours each. At saturation the heat on La is 0.39 eV, with chemical potentials, counted from the elements at 0 K, of −1.28 eV for Y and −0.94 eV for La, in equilibrium with solid LaNi₅ from the Materials Project and solid YNi₅ from the Materials Project. The higher the heat at saturation, the less dissolves.", "With the Y on La, relaxing moves the nearest atoms: 4 Ni by 0.01 to 0.12 Å inwards; 6 Sn by between 0.07 Å inwards and 0.04 Å outwards. The Y ends 0.19 Å off the site, and as nearest neighbours has 4 Ni at 2.93 to 3.10 Å and 6 Sn at 3.08 to 3.59 Å. By the cell's stress and the host's bulk modulus, each atom of Y would shrink the crystal by 4.5 Å³, or 20% of a mean atom's volume. This state has no moments, and no run started with one on the solute.", "On Sn the Y would change the volume by +5.5 Å³, ends 0.50 Å off the site, and has 4 Ni at 2.66 to 2.79 Å. On Ni it would change the volume by +23.8 Å³, and has 4 Sn at 2.91 Å and 4 La at 3.21 to 3.24 Å.", "No site between the atoms was calculated. Each cell was relaxed again after the Y had been pushed 0.3 Å off its place, so that no symmetry could hold it. That gained no more than 0.02 eV. A lower form may still have been missed. Zero-point motion and the entropy of vibrations are left out."]}, "run_times": {"this_property": ["Choice of a supercell: 3 s on 16 vCPUs (AMD EPYC).", "r²SCAN single point, 9 runs: from 19 s (12 atoms, 512 k-points) to 4.2 min (48 atoms, 128 k-points) on 16 vCPUs (AMD EPYC), summing to 16 min.", "r²SCAN relaxation in a fixed cell, 9 runs (48 atoms, 16 k-points): from 43 s (4 steps) to 81 s (5 steps) on 16 vCPUs (AMD EPYC), summing to 9.2 min.", "Together these used 6.8 vCPU-hours.", "Its runs, timed or not, include those on the perfect crystal, but not any shared ones behind its elements' energies and its competing phases."]}}